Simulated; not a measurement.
{"material": "A free film of monoclinic (P2₁/c) ZrO2 with (-101) faces, 8 layers of cations thick, at its crystal's own lattice, with 1 × (HCl taken up) on each face of the cell", "series": ["A free film of monoclinic (P2₁/c) ZrO2 with (-101) faces, 8 layers of cations thick, at its crystal's own lattice, with both faces ended alike. What changes is the ending.", "A free film of a compound in the phase monoclinic (P2₁/c) with (-101) faces, 8 layers of cations thick, at its crystal's own lattice, with 1 × (HCl taken up) on each face of the cell. What changes is the compound.", "A free film of ZrO2 with faces that come from the fluorite cube's {110}, 8 layers of cations thick, at its crystal's own lattice, with 1 × (HCl taken up) on each face of the cell. What changes is the phase and its face.", "A free film of monoclinic (P2₁/c) ZrO2 with (-101) faces, 8 layers of cations thick, at its crystal's own lattice, with n × (HCl taken up) on each face of the cell. What changes is the number n."], "method": "Plane-wave PAW DFT in VASP 6.6.1, with static nuclei and a 600 eV cutoff, on a neutral periodic film of Zr16O32H2Cl2 with 14 Å of vacuum and a dipole correction. It was cut from the crystal's r²SCAN+rVV10 structure (indexed on a cell of 5.130, 5.234 and 5.291 Å at 90.0°, 99.1° and 90.0°), with a face of 5.234 × 6.760 Å at 90.0°. Energies are on a 2×1 k-mesh that is shifted off Γ. Levels are on a 2×2 one with Γ, which can miss a band's edge, and so are HSE06's energies, as differences from r²SCAN+rVV10's. One-shot HSE06 is HSE06's energy and levels on r²SCAN+rVV10's orbitals, without self-consistency. There is no vibrational energy, substrate or electrode. The learned potential PET-MAD, with an electrostatic term of ours, relaxed 423 arrangements of a face on 1 cut of the crystal, with the inside held, and then 27 whole films. With its steps, r²SCAN+rVV10 relaxed 1 structure. No larger cell was searched, and no other phase unless the film fell into it. Every atom was free, with no symmetry. The other functionals' values are single points on that structure and on its crystal's. By our own marks, a film keeps its phase if at most a twentieth of its middle layers' bonds break, as few are new, and as vectors they lie within 0.42 Å of the crystal's on average. A bond that moves by over 1.2 Å counts as broken.", "known_errors": ["We have no measured energy for this sort of ending.", "The crystals' ionisation energies in HSE06, one-shot or self-consistent, against 9 from photoemission on oxides and GaN: 7% off on average (our mark is 10%), and 3 are too large in size; the changes between them are 71% off (mark 50%), and 24 of 27 go the right way. This missed our marks.", "A search with twice the effort, from another seed, found a lower form, by over 0.02 J/m², in 3 of 34 films with an ending or moved ions that keep their phase. The largest gain was 0.09 J/m², or 8% of their mean surface energy.", "The records give the forms so found, but a film with no such start may have missed as much.", "With hydrogen on the faces, the levels depend on which of several nearly tied arrangements is lowest. In 33 of our first 94 watered films with several forms, those within 0.1 eV of each other differed by over 0.5 eV in the vacuum's step, and by up to 1.9 eV, or 30% of an ionisation energy.", "In PBEsol, Quantum ESPRESSO's energies for each area differ from VASP's by 1.1% on average, in 82 of our bare films.", "On average over the 319 of our bare ZrO2 films that had both, one-shot HSE06 differs from self-consistent HSE06 by 0.2% in the energy for each area, +0.05 eV (+0.6%) in the ionisation energy and +0.12 eV (+2.4%) in the gap."], "thickness_at_the_crystal's_density_nm": 1.59, "r²SCAN+rVV10_phase": "Of the 78 bonds that its middle has as cut, it has broken 0, and it has made 0 new. As vectors they lie 0.07 Å from the crystal's. The coordination there is 6.7. So it keeps its phase.", "energies": {"about": "The film's energy over that of its crystal and the gases, for the area of its two faces, so it's their mean. The cell takes up 2 HCl, as free molecules at 0 K.", "surface_energy_J_per_m2": {"r²SCAN+rVV10": 0.637, "r²SCAN": 0.458, "PBEsol": 0.441, "LDA": 0.56, "one-shot HSE06": 0.365, "spread_as_percent_of_the_main_value": 43}, "the_compound's_usual_phase": "monoclinic (P2₁/c)", "the_film's_energy_over_that_phase's_crystal_and_the_gases_meV_per_cation": {"r²SCAN+rVV10": 175.8, "r²SCAN": 126.5, "PBEsol": 121.6, "LDA": 154.6, "one-shot HSE06": 100.8}, "coverage": "2.83 × (HCl taken up) per nm²", "energy_of_the_change_from_the_bare_film_eV": {"for": "each (HCl taken up)", "r²SCAN+rVV10": -2.246, "r²SCAN": -2.224, "PBEsol": -1.99, "LDA": -2.113, "one-shot HSE06": -2.213, "methods_agree_on_the_sign": "yes"}}, "r²SCAN+rVV10_stress": {"about": "The film's stress beyond its crystal's, as the mean of its two faces. It's positive where a face would shrink, and x is along the cell's first axis.", "surface_stress_N_per_m": {"xx": 0.66, "yy": 2.36, "xy": 0.01}}, "levels_eV": {"the_top's_vacuum_over_the_bottom's": {"r²SCAN+rVV10": 0.0, "r²SCAN": 0.0, "PBEsol": 0.0, "LDA": 0.0}, "about_the_edges": "Against the vacuum beside each face. The film's own edges are its last filled and first empty levels, wherever in the film they lie. The crystal's edges are those of the bulk, placed by the mean potential at the middle layers' cations, so they leave out surface states and confinement.", "the_film's_own_edges": {"r²SCAN+rVV10": {"top": {"ionisation_energy": 8.04, "electron_affinity": 3.9}, "bottom": {"ionisation_energy": 8.04, "electron_affinity": 3.9}, "gap": 4.14}, "one-shot HSE06": {"top": {"ionisation_energy": 8.73, "electron_affinity": 3.45}, "bottom": {"ionisation_energy": 8.73, "electron_affinity": 3.45}, "gap": 5.28}}, "the_crystal's_edges": {"r²SCAN+rVV10": {"top": {"ionisation_energy": 8.15, "electron_affinity": 4.01}, "bottom": {"ionisation_energy": 8.15, "electron_affinity": 4.01}, "gap": 4.14}, "one-shot HSE06": {"top": {"ionisation_energy": 8.88, "electron_affinity": 3.57}, "bottom": {"ionisation_energy": 8.88, "electron_affinity": 3.57}, "gap": 5.31}}, "change_in_the_crystal's_ionisation_energy_from_the_bare_film_as_the_faces'_mean": {"r²SCAN+rVV10": 1.48, "one-shot HSE06": 1.47, "methods_agree_on_the_sign": "yes"}}, "r²SCAN+rVV10_structure": {"about": "Coordinations are Hoppe's effective ones, with their weighted bond lengths. An anion's charge is Bader's, with its hydrogens'. A face's anions are those down to 1.2 Å under its outer layer of cations.", "space_group_within_0.05_A": "P2_1", "its_cut_leaves_two_like_faces": true, "the_crystal": {"coordination": 6.7, "bond_A": 2.143, "bader_charge_e": 2.67, "anions": ["4 O on 3 cations at 2.10 Å, -1.31 e", "4 O on 4 cations at 2.21 Å, -1.36 e"]}, "layers_of_cations_from_the_top": {"coordination": [5.7, 6.7, 6.7, 6.7, 6.7, 6.7, 6.7, 5.7], "bond_A": [2.146, 2.143, 2.144, 2.143, 2.143, 2.144, 2.143, 2.146], "bader_charge_e": [2.64, 2.68, 2.67, 2.67, 2.67, 2.67, 2.68, 2.64]}, "spacings_between_them_A": [1.878, 2.051, 1.991, 1.984, 1.991, 2.051, 1.878], "their_changes_from_the_crystal's_percent": [-5.3, 3.5, 0.4, 0.1, 0.4, 3.5, -5.3], "each_face's_anions_and_any_foreign_ones_inside": {"top": ["1 Cl on 1 cation at 2.41 Å, -0.67 e", "4 O on 3 cations at 2.11 Å, -1.31 e", "1 OH on 2 cations at 2.20 Å, -0.68 e"], "bottom": ["1 Cl on 1 cation at 2.41 Å, -0.67 e", "4 O on 3 cations at 2.11 Å, -1.31 e", "1 OH on 2 cations at 2.20 Å, -0.68 e"]}, "cell_A": [[5.234, 0.0, 0.0], [0.0, 6.76, 0.0], [0.0, 0.0, 33.2]], "fractional_positions": {"Cl": "0.9654 0.1679 0.7894; 0.4644 0.3506 0.2106", "H": "0.8064 0.7728 0.7668; 0.3072 0.7460 0.2332", "O": "0.8882 0.7943 0.7412; 0.7653 0.3836 0.7110; 0.2388 0.3302 0.7047; 0.1949 0.8915 0.6888; 0.6832 0.0558 0.6773; 0.7509 0.6472 0.6543; 0.2636 0.5798 0.6454; 0.3255 0.1531 0.6252; 0.8302 0.3236 0.6169; 0.7551 0.9043 0.5936; 0.2405 0.8357 0.5864; 0.1666 0.4164 0.5630; 0.6651 0.5814 0.5566; 0.7405 0.1649 0.5337; 0.2551 0.0945 0.5266; 0.3305 0.6772 0.5030; 0.8306 0.8413 0.4970; 0.7550 0.4241 0.4734; 0.2405 0.3536 0.4663; 0.1651 0.9372 0.4434; 0.6667 0.1021 0.4369; 0.7405 0.6831 0.4136; 0.2551 0.6143 0.4064; 0.3301 0.1951 0.3831; 0.8256 0.3658 0.3749; 0.7634 0.9392 0.3547; 0.2509 0.8715 0.3457; 0.1824 0.4630 0.3226; 0.6943 0.6273 0.3113; 0.7384 0.1888 0.2953; 0.2651 0.1351 0.2890; 0.3886 0.7245 0.2588", "Zr": "0.9708 0.1078 0.7179; 0.0293 0.5942 0.6985; 0.5392 0.3486 0.6605; 0.4577 0.8705 0.6428; 0.9568 0.6102 0.5971; 0.0389 0.1283 0.5826; 0.5386 0.8715 0.5381; 0.4567 0.3870 0.5217; 0.9566 0.1313 0.4783; 0.0387 0.6472 0.4619; 0.5389 0.3905 0.4174; 0.4568 0.9084 0.4029; 0.9576 0.6486 0.3572; 0.0390 0.1705 0.3395; 0.5291 0.9247 0.3015; 0.4704 0.4109 0.2821"}}, "run_times": ["a crystal's r²SCAN+rVV10 relaxation in VASP, with steps from PET-MAD (12 atoms): 274 s on 16 vCPUs (AMD EPYC).", "a search of the faces with the learned potential PET-MAD, 5 runs (48 to 52 atoms): 136 to 309 s each on 16 vCPUs (Intel Xeon).", "a film's r²SCAN+rVV10 relaxation in VASP, with steps from PET-MAD, 2 runs (48 to 52 atoms): 703 to 1,374 s each on 16 vCPUs (AMD EPYC, Intel Xeon).", "relaxations with the learned potential PET-MAD, 2 runs (48 to 52 atoms): 42 to 56 s each on 8 vCPUs (AMD EPYC).", "a film's single points in VASP, in r²SCAN+rVV10, r²SCAN, PBEsol and the LDA, with Bader's charges by critic2, 2 runs (48 to 52 atoms): 662 to 1,235 s each on 16 vCPUs (AMD EPYC, Intel Xeon).", "a film's one-shot HSE06 single point in VASP, after one in r²SCAN+rVV10, 2 runs (48 to 52 atoms): 820 to 1,551 s each on 16 vCPUs (AMD EPYC, Intel Xeon).", "a crystal's single points in VASP, in r²SCAN+rVV10, r²SCAN, PBEsol and the LDA, with Bader's charges by critic2 (12 atoms): 153 s on 8 vCPUs (AMD EPYC).", "a crystal's one-shot HSE06 single point in VASP, after one in r²SCAN+rVV10, 2 runs (12 atoms): 177 to 197 s each on 8 vCPUs (AMD EPYC).", "a crystal's single points in VASP, in r²SCAN+rVV10, r²SCAN, PBEsol and the LDA, with Bader's charges by critic2 (12 atoms): 179 s on 16 vCPUs (AMD EPYC).", "a film's HSE06 single point in VASP, after one in r²SCAN+rVV10 (48 atoms): 4,230 s on 32 vCPUs (Intel Xeon).", "a crystal's HSE06 single point in VASP, after one in r²SCAN+rVV10 (12 atoms): 1,122 s on 16 vCPUs (AMD EPYC).", "a molecule's r²SCAN+rVV10 relaxation in VASP, and its single points in the other functionals (2 atoms): 239 s on 16 vCPUs (AMD EPYC)."]}